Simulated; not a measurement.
{"formula": "In0.667Sc5.333WO12", "space_group": "R-3", "property": "random alloy", "of": {"alloy": "(In1-xScx)6WO12", "x": 0.889}, "method": {"name": "r²SCAN on a special quasirandom cell of 114 atoms, at 0 K and without the entropy of mixing; the gap is HSE06's without spin–orbit coupling, self-consistent on one k-point, plus what a dense mesh adds in the end members, and with degenerate band edges averaged", "program": "The DFT code, and icet 4.0 for the arrangement"}, "notes": ["A point with no name holds a band edge of an end member, and in the alloy may lie on a valley's slope.", "The gap with spin–orbit coupling is HSE06's, less the 0.07 eV that the coupling takes from the end members' gaps in r²SCAN, in proportion.", "In our tests two codes' mixing energies differed by up to 1.3 meV per atom, which here would be 0.04 eV in the interaction parameter.", "The cell holds only 4 In atoms, so it is a rough stand-in for a random alloy, above all for the bowing.", "The distances are means over each shared site's 6 nearest atoms.", "Coordinates of k are in the reciprocal axes of the conventional cell."], "values": {"band_gap_eV": 4.64, "band_gap_with_spin_orbit_eV": 4.57, "gap_type": "indirect", "valence_top_at": "Γ", "conduction_bottom_at": "near k = (0, 0, 1.02)", "least_direct_gap_eV": 4.83, "gaps_to_the_conduction_edge_at_other_points_eV": {"near k = (0.33, 0.5, 0.05)": 4.65, "zone-boundary point k = (0, 1, 0.5)": 4.76}, "bowing_at_this_x_eV": 0.2, "end_members_gaps_in_this_structure_eV": {"In6WO12": 3.7, "Sc6WO12": 4.68}, "mixing_energy_meV_per_atom": 7.1, "interaction_parameter_eV_per_shared_site": 0.226, "formation_energy_eV_per_atom": -3.373, "density_g_per_cm3": 5.29, "volume_Å3_per_atom": 11.44, "volume_above_vegards_law_percent": 0.1, "mean_nearest_neighbour_distances_Å": {"In–O": 2.18, "Sc–O": 2.13}}, "structure": {"cell": {"a": 9.274, "c": 8.757}, "sites": [[{"In": 0.111, "Sc": 0.889}, "18f", 0.0331, 0.2498, 0.6398], ["W", "3a", 0, 0, 0], ["O", "18f", 0.0237, 0.1839, 0.8799], ["O", "18f", 0.0235, 0.217, 0.3944]], "relaxed_in": "r²SCAN", "starting_structure": "one between the relaxed In6WO12 and Sc6WO12, both begun in the structure of In6WO12, which is a measured one from the Crystallography Open Database"}, "ground_state": {"method": "r²SCAN", "program": "dft", "energy_above_hull_meV_per_atom": 9}, "notes_on_the_results": {"notes": ["The bowing is of the gap from Γ to near k = (0, 0, 1.02), which is 4.50 eV in In6WO12 and 4.68 in Sc6WO12.", "The structure is the supercell's average, in In6WO12's symmetry, and the atoms lie up to 0.10 Å from its sites. A learned potential took the relaxation's first steps, and DFT finished it.", "The formation energy is relative to tetragonal In, hcp Sc (ferromagnetic in r²SCAN, unlike the real metal; the moments lower that metal by about 40 meV per Sc atom), bcc W and O₂ molecules."], "on_the_method": {"known_error": "In our tests on 35 oxides of early transition metals to which it gave over 4 eV, HSE06's gap was always wider than the measured one, mostly an edge of absorption, by 1.0 eV on average."}}, "run_times": {"this_property": ["r²SCAN single point, 3 runs (19 atoms): from 4 s (28 k-points) to 19 s (54 k-points, spin-polarised) on 4 vCPUs, summing to 39 s.", "r²SCAN relaxation (19 atoms, 54 k-points, 4 steps): 9 s on 4 vCPUs (AMD EPYC 9R45).", "r²SCAN single point with band energies, 2 runs (19 atoms, 54 k-points): 7 s (bands at 6 k-points) and 15 s (bands at 62 k-points) on 4 vCPUs.", "r²SCAN+SOC single point with band energies (19 atoms, 28 k-points, bands at 10 k-points): 7 s on 16 vCPUs (AMD EPYC).", "The learned potential PET-MAD, first guess at the structure, which DFT may not use (19 atoms): 12 s on 4 vCPUs (AMD EPYC).", "r²SCAN single point, 5 runs (19 atoms): from 17 s (48 k-points) to 27 s (54 k-points, spin-polarised) on 4 vCPUs (Intel Xeon), summing to 1.7 min.", "r²SCAN relaxation, 3 runs: from 6 s (19 atoms, 54 k-points, 2 steps) to 2.0 min (114 atoms, 2×2×2 k-mesh, 5 steps) on 16 vCPUs (Intel Xeon), summing to 2.3 min.", "r²SCAN relaxation (19 atoms, 3×3×3 k-mesh, 7 steps): 17 s on 4 vCPUs (Intel Xeon).", "r²SCAN single point with band energies, 3 runs: from 9 s (19 atoms, 54 k-points, bands at 70 k-points) to 56 s (114 atoms, 1 k-point, bands at 6 k-points) on 16 vCPUs (Intel Xeon), summing to 79 s.", "r²SCAN single point with band energies, 4 runs (19 atoms): from 8 s (6 k-points, bands at 4 k-points) to 14 s (54 k-points, bands at 15 k-points) on 4 vCPUs (Intel Xeon), summing to 44 s.", "The learned potential PET-MAD, relaxations of the shaken end members, with the choice of their supercell (114 atoms): 59 s on 4 vCPUs (AMD EPYC).", "HSE06 single point with band energies, 4 runs (19 atoms, bands at 4 k-points): from 17 s (3×3×3 k-mesh) to 60 s (54 k-points) on 16 vCPUs (Intel Xeon), summing to 2.9 min.", "icet and the learned potential PET-MAD, search for a special quasirandom structure, and its relaxation to start DFT from (114 atoms): 39 s on 4 vCPUs (Intel Xeon).", "r²SCAN+SOC single point with band energies, 2 runs (19 atoms, 6 k-points, bands at 4 k-points): 23 s each on 4 vCPUs (Intel Xeon).", "HSE06 single point with unfolded bands (114 atoms, 1 k-point, bands at 4 k-points): 18 min on 16 vCPUs (AMD EPYC).", "Together these used 6.9 vCPU-hours.", "Of these, the runs added for a random alloy's supercell (methods run: r²SCAN, a learned potential, HSE06, r²SCAN+SOC) used 6.9 vCPU-hours.", "A calculation may also rest on runs that weren't added for it.", "Its runs, timed or not, include those on its pure end members."]}}